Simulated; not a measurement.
{"series": "Fluorite oxides with 4 Al on cation sites, 2 Si on cation sites and 2 anion vacancies, in a cell of 32 formula units, stress-free", "what_changes": "the host", "about": "These values are gathered from the members' own records, and the series may have further members that aren't given here. A pair of members is compared in the methods that have both. The methods disagree on it if two put it in opposite orders, each by more than any stated margin, and it's otherwise too close to tell if one is within that margin. Signs are counted likewise. A percentage is null where the mean size is within the margin. Agreement between methods doesn't show that they're right.", "quantities": [{"quantity": "the monoclinic (P2₁/c) phase's energy over the polar phase's, in meV per formula unit", "methods_and_checks": ["DFT, from structures that the learned potential PET-MAD proposed. Each semilocal functional has its own relaxations, and any other method is a single point on those of r²SCAN+rVV10. The nearest checks against measurements follow, for r²SCAN+rVV10. The tetragonal phase's energy over the monoclinic's at 0 K, against the heats of that change in hot HfO2 and ZrO2: 28% too high on 2 values (mark 30%); the change is 98% off. This missed our marks. Whether the dopants with which one lab found a high remanent polarisation (Y, La, Sr, Ba, Nd, Sm and Er) favour polar over monoclinic HfO2, at 6.25%, more than those with a low one (Al, Ga, In, Mg, Co and Ni): 42 of 42 pairs go the right way. This met our marks. The order within either group wasn't tested. Which way HfO2's phases move with more Y, Sr, Ba, Mg or Ce, against experiment: 5 of 6 go the right way. This met our marks. The wrong one is Mg's."], "members": [{"member": "Hf0.5Zr0.5O2", "note": "Its own record lists a doubt. The cell that is listed as the polar phase is strongly distorted, and lies 26% of the way to the monoclinic phase.", "r²SCAN": -96.9, "PBEsol": -84.9, "LDA": -71.3, "HSE06": -112.9}, {"member": "HfO2", "r²SCAN+rVV10": -77.9, "r²SCAN": -90.2, "PBEsol": -83.4, "LDA": -76.6, "HSE06": -100.1}, {"member": "ZrO2", "note": "The polar phase isn't kept in LDA. Its own record lists a doubt. The cell that is listed as the polar phase is strongly distorted, and lies 33% of the way to the tetragonal phase.", "r²SCAN": -102.3, "PBEsol": -96.4, "HSE06": -108.9}]}, {"quantity": "the tetragonal (P4₂/nmc) phase's energy over the polar phase's, in meV per formula unit", "methods_and_checks": ["DFT, from structures that the learned potential PET-MAD proposed. Each semilocal functional has its own relaxations, and any other method is a single point on those of r²SCAN+rVV10. The nearest checks against measurements follow, for r²SCAN+rVV10. The tetragonal phase's energy over the monoclinic's at 0 K, against the heats of that change in hot HfO2 and ZrO2: 28% too high on 2 values (mark 30%); the change is 98% off. This missed our marks. Whether the dopants with which one lab found a high remanent polarisation (Y, La, Sr, Ba, Nd, Sm and Er) favour polar over monoclinic HfO2, at 6.25%, more than those with a low one (Al, Ga, In, Mg, Co and Ni): 42 of 42 pairs go the right way. This met our marks. The order within either group wasn't tested. Which way HfO2's phases move with more Y, Sr, Ba, Mg or Ce, against experiment: 5 of 6 go the right way. This met our marks. The wrong one is Mg's."], "members": [{"member": "Hf0.5Zr0.5O2", "note": "Its own record lists a doubt. The cell that is listed as the polar phase is strongly distorted, and lies 26% of the way to the monoclinic phase. The cell that is listed as tetragonal is so only on average. It has distorted with the cell's own period, and only 56% of the Hf and Zr that could have eight bonds keep them. An undistorted tetragonal phase would lie higher.", "r²SCAN": -107.1, "PBEsol": -94.4, "LDA": -98.3, "HSE06": -112.3}, {"member": "HfO2", "note": "Its own record lists a doubt. The cell that is listed as tetragonal is so only on average. It has distorted with the cell's own period, and only 67% of the Hf and Zr that could have eight bonds keep them. An undistorted tetragonal phase would lie higher.", "r²SCAN+rVV10": -88.6, "r²SCAN": -86.7, "PBEsol": -76.3, "LDA": -84.3, "HSE06": -88.0}, {"member": "ZrO2", "note": "The polar phase isn't kept in LDA. Its own record lists a doubt. The cell that is listed as the polar phase is strongly distorted, and lies 33% of the way to the tetragonal phase.", "r²SCAN": -121.3, "PBEsol": -118.3, "HSE06": -120.6}]}, {"quantity": "the polar phase's gap, in eV", "methods_and_checks": ["DFT, from structures that the learned potential PET-MAD proposed. Each semilocal functional has its own relaxations, and any other method is a single point on those of r²SCAN+rVV10. The gap counts a defect's level. The nearest checks against measurements follow. The HSE06 gap, against a film of Hf0.5Zr0.5O2: 6% too high on 1 value (mark 10%). This met our marks."], "members": [{"member": "Hf0.5Zr0.5O2", "note": "Its own record lists a doubt. The cell that is listed as the polar phase is strongly distorted, and lies 26% of the way to the monoclinic phase.", "r²SCAN+rVV10": 3.68, "r²SCAN": 3.69, "PBEsol": 3.27, "LDA": 3.25, "HSE06": 4.78}, {"member": "HfO2", "r²SCAN+rVV10": 4.35, "r²SCAN": 4.43, "PBEsol": 3.87, "LDA": 3.84, "HSE06": 5.49}, {"member": "ZrO2", "note": "The polar phase isn't kept in LDA. Its own record lists a doubt. The cell that is listed as the polar phase is strongly distorted, and lies 33% of the way to the tetragonal phase.", "r²SCAN+rVV10": 3.87, "r²SCAN": 3.88, "PBEsol": 3.4, "HSE06": 4.97}], "agreement": {"margin": 0.03, "all methods": {"on_each_member's_sign": {"agree": 3, "disagree": 0}, "on_each_pair's_order": {"agree": 3, "disagree": 0}}, "r²SCAN against r²SCAN+rVV10": {"on_each_member's_sign": {"agree": 3, "disagree": 0}, "on_each_pair's_order": {"agree": 3, "disagree": 0}, "mean_difference": 0.0333, "mean_absolute_difference_as_percent_of_the_mean_size": 0.8, "mean_absolute_difference_in_changes_between_members_as_percent_of_their_mean_size": 10.4}, "PBEsol against r²SCAN+rVV10": {"on_each_member's_sign": {"agree": 3, "disagree": 0}, "on_each_pair's_order": {"agree": 3, "disagree": 0}, "mean_difference": -0.453, "mean_absolute_difference_as_percent_of_the_mean_size": 11.4, "mean_absolute_difference_in_changes_between_members_as_percent_of_their_mean_size": 10.4}, "HSE06 against r²SCAN+rVV10": {"on_each_member's_sign": {"agree": 3, "disagree": 0}, "on_each_pair's_order": {"agree": 3, "disagree": 0}, "mean_difference": 1.11, "mean_absolute_difference_as_percent_of_the_mean_size": 28.1, "mean_absolute_difference_in_changes_between_members_as_percent_of_their_mean_size": 6.0}, "LDA against r²SCAN+rVV10": {"on_each_member's_sign": {"agree": 2, "disagree": 0}, "on_each_pair's_order": {"agree": 1, "disagree": 0}, "mean_difference": -0.47, "mean_absolute_difference_as_percent_of_the_mean_size": 11.7, "mean_absolute_difference_in_changes_between_members_as_percent_of_their_mean_size": 11.9}}}]}